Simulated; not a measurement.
{"formula": "Na3La2NpSe6", "space_group": "C2/m", "property": "relaxed structure and formation energy", "method": {"name": "r²SCAN+rVV10", "program": "dft", "known_error": "On compounds of Pa to Cm in our tests, with or without rVV10, it missed over 50 measured formation enthalpies by 0.07 to 0.08 eV per atom and 147 volumes by 2.2% on average."}, "notes": ["A learned potential took the relaxation's first steps, and DFT finished it. No distortion of lower symmetry was looked for, except any that an order of spins or orbitals brings, so the crystal may be unstable against one.", "The hull is built from a list of measured and predicted phases of these elements, in the same method. Most of those were relaxed by a learned potential and then loosely by DFT, which in a few left the potential's cell as it was.", "In our tests the cohesive energies of Th to Cm missed by up to 1 eV per atom.", "A label such as Na1 counts that element's sites, in the structure's order.", "The formation energy is relative to bcc Na, double hcp La, α-Np and trigonal Se.", "Our list of phases has no other structure of this formula, so none was compared.", "A partly filled 5f shell has several states in r²SCAN, and a calculation can end in one that is up to 0.1 eV per atom above the lowest, with another gap and another ranking of the magnetic orders.", "The moments on neptunium are the spins alone, without the orbital moment, which opposes the spin and is usually as large or larger. The real moments on neptunium, and their order, may be quite different, or they may vanish.", "Neptunium has no stable isotope, so this crystal is radioactive.", "r²SCAN+rVV10 can choose the wrong magnetic order, or give one to a crystal that really has none."], "values": {"formation_energy_eV_per_atom": -1.92, "energy_above_hull_meV_per_atom": 0, "cohesive_energy_eV_per_atom": 4.67, "band_gap_eV": 1.37, "gap_is_direct": false, "least_direct_gap_eV": 1.39, "density_g_per_cm3": 5.31, "volume_Å3_per_atom": 27.56, "magnetic_order": "antiferromagnetic", "kind_of_order_is_decided_in_this_method": true, "net_moment_μB_per_formula_unit": 0.0, "dimensions_of_bonding": 3, "is_polar": false, "nearest_neighbours_Å": {"Np–Se": 2.95, "La–Se": 3.0, "Na–Se": 3.04}, "neighbours": {"Na1": "6 Se (4 at 3.04 and 2 at 3.09 Å) [NaSe₆ octahedron]", "Na2": "6 Se (4 at 3.04 and 2 at 3.09 Å) [NaSe₆ octahedron]", "La": "6 Se at 3.00 Å [LaSe₆ octahedron, angles 86 to 93°]", "Np": "6 Se at 2.95 Å [NpSe₆ octahedron]", "Se1": "1 Np at 2.95 Å, 2 La at 3.00 Å and 3 Na (2 at 3.04 and 1 at 3.09 Å)", "Se2": "1 Np at 2.95 Å, 2 La at 3.00 Å and 3 Na (2 at 3.04 and 1 at 3.09 Å)"}, "lowest_mixture_of_other_formulas": [{"formula": "NaLaSe2", "space_group": "R-3m", "share_of_atoms": 0.667, "formation_energy_eV_per_atom": -2.013, "structure_is_from": "the Materials Project"}, {"formula": "NaNpSe2", "space_group": "R-3m", "share_of_atoms": 0.333, "formation_energy_eV_per_atom": -1.734, "structure_is_from": "OQMD"}], "energy_above_that_mixture_meV_per_atom": 0}, "structure": {"cell": {"a": 7.475, "b": 12.947, "c": 7.274, "beta": 110.04}, "sites": [["Na", "2a", 0, 0, 0], ["Na", "4g", 0, 0.3332, 0], ["La", "4h", 0, 0.1666, 0.5], ["Np", "2d", 0, 0.5, 0.5], ["Se", "4i", 0.2521, 0, 0.7401], ["Se", "8j", 0.2444, 0.336, 0.7412]], "relaxed_in": "r²SCAN+rVV10", "before_relaxation": {"source": "a calculated one from the Alexandria database", "space_group": "C2/m", "cell": {"a": 7.508, "b": 12.991, "c": 7.404, "beta": 109.7}, "sites": [["Na", "2a", 0, 0, 0], ["Na", "4g", 0, 0.3332, 0], ["La", "4h", 0, 0.1672, 0.5], ["Np", "2d", 0, 0.5, 0.5], ["Se", "4i", 0.2528, 0, 0.7343], ["Se", "8j", 0.2419, 0.337, 0.7369]]}}, "notes_on_the_results": {"notes": ["Through its 6 Se, each Na shares edges with 6 Na, 4 La and 2 Np, and corners with 4 La and 2 Np. Through its 6 Se, La shares edges with 6 Na, 3 La and 3 Np, and corners with 6 Na. Through its 6 Se, Np shares edges with 6 Na and 6 La, and corners with 6 Na.", "The spins lie 7.3 Å or more apart and hardly couple, so they would be paramagnetic at all but the lowest temperatures.", "Its gap is called direct or indirect in the zone of the magnetic cell, which is twice as large as the crystal's primitive cell and folds its bands. r²SCAN puts the filled 5f levels of neptunium too high and the empty ones too low, so the real gap may be much wider than r²SCAN's.", "Its bands and formation energy have no values with spin–orbit coupling, since the further runs for that didn't find the crystal's gap again, even without the coupling. In r²SCAN+rVV10 their gaps are 1.14 eV with it and 1.24 eV without it, on their own k-mesh."]}, "run_times": {"relaxation_and_ground_state": ["The learned potential PET-OMat, first guess at the structure, which DFT may not use (12 atoms): 12 s on 4 vCPUs (AMD EPYC).", "r²SCAN+rVV10 single point, 4 runs (12 atoms, spin-polarised): from 76 s (30 k-points, light settings) to 5.6 min (3×3×3 k-mesh) on 4 vCPUs (Intel Xeon), summing to 11 min.", "r²SCAN+rVV10 single point, 9 runs (spin-polarised): from 31 s (12 atoms, 48 k-points, light settings) to 9.7 min (24 atoms, 75 k-points) on 16 vCPUs (Intel Xeon), summing to 19 min.", "r²SCAN+rVV10 relaxation (12 atoms, 3×3×3 k-mesh, spin-polarised, 6 steps): 2.2 min on 16 vCPUs (Intel Xeon).", "r²SCAN+rVV10 single point with band energies, 3 runs (24 atoms, spin-polarised): from 3.8 min (12 k-points, bands at 9 k-points) to 14 min (75 k-points, bands at 59 k-points) on 16 vCPUs (Intel Xeon), summing to 30 min.", "r²SCAN+rVV10+SOC single point with band energies (24 atoms, 12 k-points, bands at 9 k-points): 15 min on 16 vCPUs (Intel Xeon).", "Together these used 18 vCPU-hours."]}}